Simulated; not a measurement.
{"formula": "SbP3Se9", "space_group": "Cc", "property": "electric field gradients and quadrupole couplings", "method": {"name": "r²SCAN+rVV10", "program": "dft", "known_error": "In our tests on 74 crystals, 83 quadrupole couplings of various elements lay typically 10% from the measured ones, and within 25% four times in five, though small ones can be far off."}, "notes": ["The gradients are for atoms at rest. Vzz is the tensor's principal value of largest size. A coupling is the size of eQVzz/h, for the isotope's tabulated quadrupole moment Q (Stone, IAEA, INDC(NDS)-0833, 2021). A site's number counts its element's sites in the structure's order.", "Spin–orbit coupling is left out, which can move the gradients at and beside Sb. In our tests it moved some heavy elements' by next to nothing, and Bi's in Bi₂Se₃ by over half.", "The remaining notes are on the crystal's structure and ground state.", "The gap in r²SCAN+rVV10 is typically 20 to 30% too narrow, by our tests."], "caution": "Some of these results are doubtful; see the notes after them.", "values": {"sites": {"Sb": {"Vzz_1e21_V_per_m2": -18.1, "asymmetry": 0.24, "Vzz_axis": "at 37° to its shortest bond (to Se)", "isotope": "121Sb", "quadrupole_coupling_size_MHz": 237, "highest_NQR_line_MHz": 70.4}, "P1": {"Vzz_1e21_V_per_m2": -3.36, "asymmetry": 0.42}, "P2": {"Vzz_1e21_V_per_m2": -8.74, "asymmetry": 0.23}, "P3": {"Vzz_1e21_V_per_m2": -2.69, "asymmetry": 0.24}, "Se1": {"Vzz_1e21_V_per_m2": 47.6, "asymmetry": 0.22}, "Se2": {"Vzz_1e21_V_per_m2": -51.6, "asymmetry": 0.54}, "Se3": {"Vzz_1e21_V_per_m2": -40.7, "asymmetry": 0.75}, "Se4": {"Vzz_1e21_V_per_m2": -50.3, "asymmetry": 0.42}, "Se5": {"Vzz_1e21_V_per_m2": -50.2, "asymmetry": 0.43}, "Se6": {"Vzz_1e21_V_per_m2": 44.6, "asymmetry": 0.16}, "Se7": {"Vzz_1e21_V_per_m2": -56.4, "asymmetry": 0.31}, "Se8": {"Vzz_1e21_V_per_m2": -43.1, "asymmetry": 0.8}, "Se9": {"Vzz_1e21_V_per_m2": -51.3, "asymmetry": 0.89}}}, "structure": {"cell": {"a": 18.983, "b": 8.988, "c": 11.901, "beta": 129.93}, "sites": [["Sb", "4a", 0, 0.1498, 0], ["P", "4a", 0.0833, 0.3994, 0.8006], ["P", "4a", 0.1617, 0.1481, 0.6993], ["P", "4a", 0.2743, 0.4131, 0.6509], ["Se", "4a", 0.021, 0.4669, 0.5846], ["Se", "4a", 0.1427, 0.3789, 0.4193], ["Se", "4a", 0.1785, 0.0992, 0.2347], ["Se", "4a", 0.1992, 0.229, 0.9154], ["Se", "4a", 0.293, 0.1742, 0.7303], ["Se", "4a", 0.2776, 0.4057, 0.268], ["Se", "4a", 0.3875, 0.4281, 0.6378], ["Se", "4a", 0.4665, 0.1794, 0.2868], ["Se", "4a", 0.5021, 0.3921, 0.8946]], "relaxed_in": "r²SCAN+rVV10", "starting_structure": "a calculated one from the Alexandria database"}, "ground_state": {"method": "r²SCAN+rVV10", "program": "dft", "energy_above_hull_meV_per_atom": 104, "magnetic_order": "none"}, "notes_on_the_results": {"notes": ["By Löwdin's projections, Sb's p orbital along the axis of Vzz holds 0.97 electrons, and the two across it 0.79 each on average. These counts move charge from anions to cations, so they compare only between sites with like neighbours, and to about 0.03 electron. In our tests an imbalance of under 0.2 electron followed the gradient poorly.", "Where the asymmetry is near 1, Vzz's sign and axis say little.", "The remaining notes are on the crystal's structure and ground state.", "The crystal's relaxation moved far from the starting structure."]}, "run_times": {"this_property": ["r²SCAN+rVV10 single point with electric field gradients (26 atoms, 60 k-points): 55 s on 16 vCPUs (AMD EPYC).", "r²SCAN+rVV10 single point (26 atoms, 60 k-points): 1.9 min on 16 vCPUs (Intel Xeon).", "Together these used 46 vCPU-minutes."]}}